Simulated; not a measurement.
{"formula": "Mo8P5", "space_group": "Pm", "property": "relaxed structure and formation energy", "method": {"name": "r²SCAN", "program": "dft", "known_error": "On compounds other than oxides and halides in our tests, it missed measured formation enthalpies by 0.06 eV per atom and volumes by 1.6% on average. Its competing phases and elements may have used any of our builds. Put on one zero, their energies agreed within 0.13 meV per atom in nine of ten, but about one magnetic run in fifty ended in another state."}, "notes": ["A learned potential took the relaxation's first steps, and DFT finished it. No distortion of lower symmetry was looked for, except any that an order of spins or orbitals brings, so the crystal may be unstable against one.", "The hull is built from a list of measured and predicted phases of these elements, in the same method. Most of those were relaxed by a learned potential and then loosely by DFT, which in a few left the potential's cell as it was.", "In our tests the cohesive energies of 22 transition metals missed by 0.4 eV per atom on average, and a compound carries its elements' errors in proportion.", "The states at the Fermi level are averaged over about 0.1 eV.", "A label such as Mo1 counts that element's sites, in the structure's order.", "The formation energy is relative to bcc Mo and black P (measured enthalpies usually start from red P or else from white P, which lies higher).", "Our list of phases has no other structure of this formula, so none was compared."], "values": {"formation_energy_eV_per_atom": -0.516, "energy_above_hull_meV_per_atom": 31, "cohesive_energy_eV_per_atom": 5.28, "band_gap_eV": 0.0, "states_at_fermi_level_per_eV_per_atom": 0.54, "unenhanced_sommerfeld_coefficient_mJ_per_K2_per_mol_of_atoms": 1.26, "density_g_per_cm3": 8.25, "volume_Å3_per_atom": 14.29, "magnetic_order": "none", "dimensions_of_bonding": 3, "is_polar": true, "nearest_neighbours_Å": {"Mo–P": 2.35}, "neighbours": {"Mo1 and Mo5": "5 P at 2.35 to 2.52 Å and 9 Mo at 2.97 to 3.20 Å", "Mo2 and Mo3": "5 P at 2.38 to 2.56 Å and 9 Mo at 2.88 to 3.20 Å", "Mo4": "4 P (2 at 2.35, 1 at 2.61 and 1 at 2.62 Å) and 10 Mo at 2.88 to 3.20 Å", "Mo6": "5 P (3 at 2.42 to 2.62 and 2 at 2.94 to 3.20 Å) and 11 Mo at 2.95 to 3.36 Å", "Mo7": "5 P (2 at 2.42, 1 at 2.95 and 2 at 3.02 Å, the nearest two 83° apart) and 11 Mo at 2.90 to 3.27 Å", "Mo8": "5 P (1 at 2.39, 2 at 2.45 and 2 at 2.49 Å) and 10 Mo at 2.91 to 3.36 Å", "P1 and P2": "7 Mo at 2.38 to 2.62 Å", "P3 and P4": "8 Mo (7 at 2.35 to 2.62 and 1 at 3.02 Å)", "P5": "8 Mo (6 at 2.35 to 2.42 and 2 at 2.94 to 2.95 Å)"}, "lowest_mixture_of_other_formulas": [{"formula": "MoP", "space_group": "P-6m2", "share_of_atoms": 0.538, "formation_energy_eV_per_atom": -0.709, "structure_is_from": "the Materials Project"}, {"formula": "Mo3P", "space_group": "I-42m", "share_of_atoms": 0.462, "formation_energy_eV_per_atom": -0.357, "structure_is_from": "the Materials Project"}], "energy_above_that_mixture_meV_per_atom": 31}, "measured": ["Measured at an unlisted temperature: a = 6.537 Å, b = 3.209 Å, c = 9.399 Å and β = 109.59° (Acta Chemica Scandinavica, 1972; COD 1527600). The relaxed volume is the same. In the measured cell, the relaxed fractional coordinates put every atom within 0.08 Å of its measured place.", "Measured: band gap 0 eV (a metal, no gap).", "Measured: volume 14.29 Å³/atom (diffraction)."], "structure": {"cell": {"a": 6.537, "b": 3.204, "c": 9.412, "beta": 109.51}, "sites": [["Mo", "1a", 0, 0, 0], ["Mo", "1a", 0.008, 0, 0.3215], ["Mo", "1a", 0.2142, 0, 0.7545], ["Mo", "1a", 0.4451, 0, 0.5316], ["Mo", "1a", 0.568, 0, 0.0589], ["Mo", "1b", 0.3394, 0.5, 0.2499], ["Mo", "1b", 0.6071, 0.5, 0.8029], ["Mo", "1b", 0.8177, 0.5, 0.5324], ["P", "1a", 0.6337, 0, 0.3262], ["P", "1a", 0.8337, 0, 0.733], ["P", "1b", 0.187, 0.5, 0.5397], ["P", "1b", 0.2727, 0.5, 0.9595], ["P", "1b", 0.8628, 0.5, 0.127]], "relaxed_in": "r²SCAN", "before_relaxation": {"source": "a measured one from the Crystallography Open Database", "space_group": "Pm", "cell": {"a": 6.537, "b": 3.209, "c": 9.399, "beta": 109.59}, "sites": [["Mo", "1a", 0, 0, 0], ["Mo", "1a", 0.0008, 0, 0.3238], ["Mo", "1a", 0.2069, 0, 0.7532], ["Mo", "1a", 0.4459, 0, 0.5338], ["Mo", "1a", 0.5638, 0, 0.0593], ["Mo", "1b", 0.3301, 0.5, 0.2509], ["Mo", "1b", 0.6006, 0.5, 0.8061], ["Mo", "1b", 0.8182, 0.5, 0.5337], ["P", "1a", 0.637, 0, 0.3363], ["P", "1a", 0.8305, 0, 0.7388], ["P", "1b", 0.1882, 0.5, 0.539], ["P", "1b", 0.2728, 0.5, 0.9622], ["P", "1b", 0.8622, 0.5, 0.1248]]}}, "notes_on_the_results": {"notes": ["Through its 4 to 5 P, each Mo shares a face with 0 to 1 Mo, edges with 8 to 10 Mo, and corners with 12 to 16 Mo (Mo–P–Mo 83 to 158°).", "The relaxed crystal is itself among the listed phases, one from the Materials Project, and the Materials Project or the COD lists a sample in its space group.", "No lower state came from starting with parallel or opposed spins. The first, coarse run had moments, which died in the relaxation."]}, "run_times": {"relaxation_and_ground_state": ["r²SCAN single point, 4 runs (13 atoms): from 15 s (168 k-points, light settings) to 17 s (180 k-points, light settings) on 4 vCPUs (AMD EPYC), summing to 65 s.", "r²SCAN single point, 8 runs (spin-polarised, light settings): from 12 s (13 atoms, 168 k-points) to 88 s (26 atoms, 90 k-points) on 16 vCPUs (AMD EPYC), summing to 4.3 min.", "r²SCAN relaxation, 3 runs (13 atoms): from 26 s (486 k-points, 4 steps) to 59 s (210 k-points, spin-polarised, 9 steps) on 16 vCPUs (AMD EPYC), summing to 2.3 min.", "r²SCAN single point with band energies (13 atoms, 270 k-points, bands at 327 k-points): 25 s on 16 vCPUs (AMD EPYC).", "Together these used 1.9 vCPU-hours."]}}